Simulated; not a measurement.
{"formula": "BaSr2In6", "space_group": "P6/mmm", "property": "electric field gradients and quadrupole couplings", "method": {"name": "r²SCAN", "program": "dft", "known_error": "In our tests on 74 crystals, 83 quadrupole couplings of various elements lay typically 10% from the measured ones, and within 25% four times in five, though small ones can be far off."}, "notes": ["The gradients are for atoms at rest. Vzz is the tensor's principal value of largest size. A coupling is the size of eQVzz/h, for the isotope's tabulated quadrupole moment Q (Stone, IAEA, INDC(NDS)-0833, 2021).", "Spin–orbit coupling is left out, which can move the gradients at and beside In. In our tests it moved some heavy elements' by next to nothing, and Bi's in Bi₂Se₃ by over half."], "caution": "Some of these results are doubtful; see the notes after them.", "structure": {"cell": {"a": 8.439, "c": 4.916}, "sites": [["Ba", "1a", 0, 0, 0], ["Sr", "2c", "1/3", "2/3", 0], ["In", "6k", 0.3353, 0, 0.5]], "relaxed_in": "r²SCAN", "starting_structure": "a calculated one from the Alexandria database"}, "values": {"sites": {"Ba": {"Vzz_1e21_V_per_m2": null}, "Sr": {"Vzz_1e21_V_per_m2": 0.53, "asymmetry": 0.0, "isotope": "87Sr", "quadrupole_coupling_size_MHz": 3.87, "highest_NQR_line_MHz": 0.645}, "In": {"Vzz_1e21_V_per_m2": 7.09, "asymmetry": 0.42, "Vzz_axis": "along c", "isotope": "115In", "quadrupole_coupling_size_MHz": 132, "highest_NQR_line_MHz": 21.8}}}, "ground_state": {"method": "r²SCAN", "program": "dft", "energy_above_hull_meV_per_atom": 77, "magnetic_order": "none"}, "notes_on_the_results": {"notes": ["In 10²¹ V/m², Vzz comes out as +0.05 (asymmetry 0.00) at Ba. That isn't given as a value, since it changes much with the k-points.", "By Löwdin's projections, In's p orbital along the axis of Vzz holds 0.79 electrons, and the two across it 0.75 each on average. These counts move charge from anions to cations, so they compare only between sites with like neighbours, and to about 0.03 electron. In our tests an imbalance of under 0.2 electron followed the gradient poorly.", "At Sr, a coarser mesh of k-points may change the gradient by up to a quarter, or by 0.04 × 10²¹ V/m² where it is small."]}, "run_times": {"this_property": ["r²SCAN single point with electric field gradients (9 atoms, 1,700 k-points): 16 s on 16 vCPUs (AMD EPYC).", "r²SCAN single point with electric field gradients (9 atoms, 832 k-points): 37 s on 4 vCPUs (Intel Xeon).", "r²SCAN single point (9 atoms, 360 k-points): 29 s on 4 vCPUs (Intel Xeon).", "Together these used 8.7 vCPU-minutes."]}}